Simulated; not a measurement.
{"formula": "Mg3WO6", "space_group": "R-3", "property": "large polarons", "method": {"name": "r²SCAN, by Fröhlich's model and Feynman's solution of it, from the band masses, the Born charges and the vibrations at Γ", "program": "dft", "known_error": "In our tests on six simple semiconductors and halides, the electrons' coupling lay within 20% of the value that follows from measurements in five (listed by Devreese, arXiv:cond-mat/0004497) and was half of it in CuCl (whose measured phonon we took from memory), and holes, edges of d or f bands and compounds of Pb, Bi or Po weren't tested."}, "notes": ["Spin–orbit coupling is left out. Where an edge is made of the levels of W, other than s levels, it can change that carrier's mass severalfold, and the other values change with the mass.", "Masses are in electron masses, at the polar phonons' energy from each band edge, and α is the Fröhlich coupling. The model leaves out short-range forces, which can trap a carrier whatever its α.", "Here k is in the reciprocal vectors of the cell that is given.", "The remaining notes are on the crystal's structure and ground state.", "In a wide-gap oxide of Ti, V, Nb, Ta, Mo or W, the gap in r²SCAN is typically 0 to 15% below the measured edge of absorption, by our tests.", "With spin–orbit coupling a gap in r²SCAN is usually too narrow, so it needn't be nearer the real one than the gap without."], "structure": {"cell": {"a": 8.619, "c": 10.155}, "sites": [["Mg", "18f", 0.0423, 0.2698, 0.2075], ["W", "3a", 0, 0, 0], ["W", "3b", 0, 0, 0.5], ["O", "18f", 0.0211, 0.1862, 0.8859], ["O", "18f", 0.0248, 0.1979, 0.3974]], "relaxed_in": "r²SCAN", "starting_structure": "a calculated one from the Alexandria database"}, "values": {"electron_frohlich_coupling": null, "electron_polaron_binding_meV": null, "electron_polaron_mass_m_e": null, "hole_frohlich_coupling": 9.59, "hole_polaron_binding_meV": null, "hole_polaron_mass_m_e": null, "mean_longitudinal_polar_phonon_meV": 76}, "ground_state": {"method": "r²SCAN", "program": "dft", "energy_above_hull_meV_per_atom": 33, "magnetic_order": "none"}, "notes_on_the_results": {"notes": ["ε∞ is 3.81 and ε₀ is 19.7, and 1/ε∞ − 1/ε₀, as a mean over directions, is 0.211. The longitudinal polar modes that screen most lie between 38 and 101 meV.", "Electrons, at the zone-boundary point k = (0.5, 0.5, 0): the conductivity mass is 4.2, and α uses ⟨√m⟩² = 4.5, over 2 bands. Summed over the polar modes, α is 6.10, and with a mean phonon of 76 meV the length √(ħ/2mω) is 3.3 Å. The polaron is bound by 522 meV, and its mass is 66. With the band's anisotropy, the coupling adds to the polaron's mass, to first order, as α = 8.50 would in a round band. The bands' mixing, which is left out, would make the polaron heavier. By direction and band, the masses run from about 1.2 to 42 or more, so one mass stands for them only roughly. The polaron's binding and mass are unsure, since so strongly coupled a carrier may well trap itself and hop, which a large polaron's model doesn't describe. Many carriers would lie further from the edge than the band was followed, so the conductivity mass and the polaron's mass are rough. None of these numbers for the electrons counts as a value, since in r²SCAN another valley, or a flat stretch of the band, lies within 0.05 eV of their edge, and the model leaves that out.", "Holes, at the zone-boundary point k = (0, 1, 0.5): the conductivity mass is 14, and α uses ⟨√m⟩² = 11. Summed over the polar modes, α is 9.59, and with a mean phonon of 76 meV the length √(ħ/2mω) is 2.1 Å. The polaron is bound by 964 meV, and its mass is 1300. By direction and band, the masses run from about 5.9 to 20 or more, so one mass stands for them only roughly. The polaron's binding and mass count as no value, since so strongly coupled a carrier may well trap itself and hop, which a large polaron's model doesn't describe. Many carriers would lie further from the edge than the band was followed, so the conductivity mass and the polaron's mass are rough.", "Each band within 0.12 eV of an edge is calculated out to 0.4 Å⁻¹ from it, and interpolated smoothly between the calculated directions. The conductivity mass is from the carriers' mean squared speed in those bands, by Boltzmann's weights. Their kT is set to two fifths of the phonons' energy, so that a parabolic band's current would be carried at that energy.", "For the coupling and the range of masses, a band is taken as a parabola in each direction, which understates α and the polaron's mass where it flattens further out. Where it doesn't reach the phonons' energy, the parabola is fitted where it comes nearest to that, and is rough. In the coupling, a split-off band counts by its Boltzmann factor at 300 K, or is left out if it's over 0.04 eV away and flat in some direction. A polaron's mass is the conductivity mass times the factor that Feynman's whole solution gives for the ellipsoid that best fits its band."]}, "run_times": {"this_property": ["r²SCAN DFPT Γ-point phonons, permittivity and Born charges with their ground state (20 atoms, 54 k-points, further k-points of its own for the field's response): 34 s on 16 vCPUs (AMD EPYC).", "r²SCAN single point with band energies, 2 runs (20 atoms, 54 k-points): 8 s (bands at 77 k-points) and 13 s (bands at 189 k-points) on 16 vCPUs (AMD EPYC).", "r²SCAN single point with band energies (20 atoms, 54 k-points, bands at 15 k-points): 11 s on 4 vCPUs (AMD EPYC).", "Together these used 15 vCPU-minutes."]}}